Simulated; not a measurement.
{"material": "amorphous Si₆₇La₂₅Ti₈ oxide", "family": "silicate, aluminate and oxynitride glasses", "design": {"Al": 0, "Mg": 0, "Sr": 0, "La": 25, "Y": 0, "Sc": 0, "Ta": 0, "Ti": 8, "nitrogen": 0}, "nominal_atomic_percent": {"Si": 23.3, "La": 8.7, "Ti": 2.78, "O": 65.22}, "method": "A learned potential (a NEP fitted to r²SCAN) cooled 16 melts of about 399 atoms from 3838 K at 7 K/ps in LAMMPS. Anions were kept from pairing in the melts, and any percentage of N in the name is of the anions. The densities and neighbours are the potential's, at 300 K, over the 16 that stayed amorphous. The mean coordination counts the anions around a cation, which lie within 3.2 Å of La, 2.1 Å of Si and 2.55 Å of Ti. The neighbours are counted in the same way. The rest are means over small cells, which the potential quenched faster. r²SCAN in the DFT code relaxed the atoms without spin, in a cell whose volume the potential had set, and HSE06 was run on the result. A gap lies between a cell's highest filled and lowest empty levels at Γ, so tail and defect states count. The formation energy is from the elements' crystals and O₂ and N₂ molecules, with no correction. The quench is many orders of magnitude faster than any real melt's, and the glass has no hydrogen or pores, so a deposited film may be denser or lighter. This composition may crystallise or unmix when it is really melted.", "check_against_measurements": {"summary": "This method's density was compared with 56 measurements on bulk silicate, aluminate and oxynitride glasses, of which 23 were new after the potential's last refit. It was 4% low on average and 11% low at worst, in the only glass with Ta, and a change between two glasses was off by 3.7% (root mean square). Only one glass had Ti, and every one with nitrogen also had Mg, Sr, Sc, Y or La. The number density is the same quantity over the known mean mass, so it has the same errors. No deposited film was compared, and nor was any gap, formation energy or coordination number.", "properties": {"density": {"bar": "met", "least_change_taken_as_resolved": "8%"}, "number density": {"bar": "met", "least_change_taken_as_resolved": "8%"}}}, "density_g_per_cm3": {"mean": 3.368, "standard_error": 0.016}, "atoms_per_nm3": {"mean": 66.714, "standard_error": 0.281}, "mean_coordination": {"mean": 4.788, "standard_error": 0.01}, "formation_energy_ev_per_atom": {"mean": -3.146, "standard_error": 0.01}, "r2scan_gap_ev": {"mean": 3.784, "standard_error": 0.058}, "hse06_gap_ev": {"mean": 5.124, "standard_error": 0.065}, "each_glass_density_g_per_cm3": [3.325, 3.439, 3.33, 3.475, 3.419, 3.395, 3.419, 3.387, 3.248, 3.37, 3.417, 3.244, 3.387, 3.324, 3.306, 3.398], "neighbours": {"La": {"O": {"number": 6.879, "distance_angstrom": 2.562}}, "Si": {"O": {"number": 4.001, "distance_angstrom": 1.63}}, "Ti": {"O": {"number": 4.831, "distance_angstrom": 1.918}}}, "small_cells": {"asked": 6, "relaxed": 6, "with_hse06": 6, "whose_relaxation_ended_early": 0, "with_crystalline_order": 0}, "run_times": ["a learned potential's quench at 7 K/ps in LAMMPS, 4 melts to a run, 4 runs (397 to 402 atoms): 2,738 to 4,315 s each on 4 vCPUs (AMD EPYC).", "a learned potential's quench of 6 small cells in LAMMPS (83 atoms): 227 s on 4 vCPUs (AMD EPYC).", "r²SCAN relaxation, 6 runs (78 to 83 atoms): 73 to 128 s each on 16 vCPUs (AMD EPYC).", "r²SCAN single point, 6 runs (78 to 83 atoms): 6 to 31 s each on 16 vCPUs (AMD EPYC).", "HSE06 single point, 6 runs (78 to 83 atoms): 13 to 71 s each on 16 vCPUs (AMD EPYC, Intel Xeon)."]}